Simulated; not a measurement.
{"formula": "MgTi8O16", "space_group": "P1", "property": "relaxed structure and formation energy", "method": {"name": "r²SCAN+U (U = 1.4 eV on Ti)", "program": "dft", "known_error": "On oxides and halides with a U in our tests, it missed measured formation enthalpies by 0.03 eV per atom and volumes by 1% on average. Its competing phases and elements may have used any of our builds. Put on one zero, their energies agreed within 0.13 meV per atom in nine of ten, but about one magnetic run in fifty ended in another state."}, "notes": ["A learned potential took the relaxation's first steps, and DFT finished it. No distortion of lower symmetry was looked for, except any that an order of spins or orbitals brings, so the crystal may be unstable against one.", "The hull is built from a list of measured and predicted phases of these elements, in the same method. Most of those were relaxed by a learned potential and then loosely by DFT, which in a few left the potential's cell as it was.", "The energies of the metals with a U, and of O₂, F₂ and Cl₂, each have a shift that is fitted to measured formation enthalpies.", "A label such as Ti1 counts that element's sites, in the structure's order.", "The formation energy is relative to hcp Mg, Ti's fitted energy and O₂'s fitted energy.", "In our tests on six oxides and oxyhalides of Ti or V with one d electron, the gap in r²SCAN with a U was 0.1 to 0.7 eV too narrow in three, but about 0.8 too wide in the three whose measured gaps are only 0.1 to 0.2 eV.", "r²SCAN+U can choose the wrong magnetic order, or give one to a crystal that really has none.", "A U can give moments to a compound with one d electron that really has none, as it does the metal SrVO₃, and VO₂, whose ions really pair."], "caution": "Some of these results are doubtful; see the notes after them.", "structure": {"cell": {"a": 5.18, "b": 5.609, "c": 9.327, "alpha": 88, "beta": 88.44, "gamma": 88.86}, "sites": [["Mg", "1a", 0.0053, 0.0032, -0.003], ["Ti", "1a", 0.1546, 0.695, 0.7562], ["Ti", "1a", 0.1611, 0.2163, 0.536], ["Ti", "1a", 0.398, 0.7384, 0.2684], ["Ti", "1a", 0.4486, 0.2617, 0.0321], ["Ti", "1a", 0.6375, 0.0108, 0.7685], ["Ti", "1a", 0.6467, 0.5223, 0.5282], ["Ti", "1a", 0.8928, 0.0298, 0.2945], ["Ti", "1a", 0.907, 0.5045, 0.0349], ["O", "1a", 0.0818, 0.7636, 0.1624], ["O", "1a", 0.0813, 0.2434, 0.138], ["O", "1a", 0.2189, 0.9871, 0.3895], ["O", "1a", 0.2422, 0.4882, 0.9108], ["O", "1a", 0.3419, 0.9946, 0.895], ["O", "1a", 0.3486, 0.4935, 0.4079], ["O", "1a", 0.4783, 0.2472, 0.6262], ["O", "1a", 0.4831, 0.7322, 0.6649], ["O", "1a", 0.5822, 0.5392, 0.1369], ["O", "1a", 0.5996, 0.0233, 0.1682], ["O", "1a", 0.7159, 0.7797, 0.3932], ["O", "1a", 0.7649, 0.2592, 0.914], ["O", "1a", 0.8534, 0.7585, 0.8888], ["O", "1a", 0.8461, 0.2798, 0.416], ["O", "1a", 0.9845, 0.5012, 0.6321], ["O", "1a", 0.9983, 0.0012, 0.665]], "relaxed_in": "r²SCAN+U (U = 1.4 eV on Ti)", "before_relaxation": {"source": "a calculated one from the Materials Project", "space_group": "P1", "cell": {"a": 5.204, "b": 5.648, "c": 9.378, "alpha": 88.07, "beta": 88.91, "gamma": 88.41}, "sites": [["Mg", "1a", 0, 0, 0], ["Ti", "1a", 0.1516, 0.6985, 0.7539], ["Ti", "1a", 0.1565, 0.2125, 0.5356], ["Ti", "1a", 0.3947, 0.736, 0.2701], ["Ti", "1a", 0.4464, 0.2662, 0.0323], ["Ti", "1a", 0.6255, 0.0133, 0.7714], ["Ti", "1a", 0.6496, 0.5181, 0.526], ["Ti", "1a", 0.8897, 0.0218, 0.2958], ["Ti", "1a", 0.9093, 0.5035, 0.0351], ["O", "1a", 0.08, 0.7594, 0.1618], ["O", "1a", 0.0887, 0.2447, 0.1357], ["O", "1a", 0.2244, 0.9869, 0.3896], ["O", "1a", 0.2419, 0.4897, 0.9099], ["O", "1a", 0.3382, 0.9959, 0.8947], ["O", "1a", 0.3491, 0.4899, 0.4101], ["O", "1a", 0.4819, 0.2412, 0.6341], ["O", "1a", 0.4847, 0.7408, 0.6689], ["O", "1a", 0.5843, 0.5357, 0.1364], ["O", "1a", 0.6023, 0.0236, 0.1647], ["O", "1a", 0.7178, 0.7793, 0.3961], ["O", "1a", 0.7588, 0.2535, 0.9095], ["O", "1a", 0.8451, 0.7622, 0.8859], ["O", "1a", 0.8465, 0.282, 0.416], ["O", "1a", 0.9864, 0.504, 0.6326], ["O", "1a", 0.9902, 0.0046, 0.6659]]}}, "values": {"formation_energy_eV_per_atom": -3.211, "energy_above_hull_meV_per_atom": 56, "band_gap_eV": 0.26, "gap_is_direct": false, "least_direct_gap_eV": 0.52, "density_g_per_cm3": 4.07, "volume_Å3_per_atom": 10.83, "magnetic_order": "ferromagnetic", "kind_of_order_is_decided_in_this_method": false, "net_moment_μB_per_formula_unit": 2.0, "dimensions_of_bonding": 3, "is_polar": true, "nearest_neighbours_Å": {"Ti–O": 1.84, "Mg–O": 1.92}, "neighbours": {"Mg": "6 O (5 at 1.92 to 2.05 and 1 at 2.61 Å) [MgO₆ octahedron, uneven bonds, angles 73 to 112°; 2 more O at 3.08 to 3.10 Å]", "Ti1": "6 O (5 at 1.87 to 2.05 and 1 at 2.39 Å) [TiO₆ octahedron, uneven bonds, angles 78 to 104°]", "Ti2, Ti3, Ti6 and Ti7": "6 O at 1.84 to 2.17 Å [TiO₆ octahedron, uneven bonds, angles 75 to 109°]", "Ti4 and Ti5": "6 O at 1.91 to 2.12 Å [TiO₆ octahedron, uneven bonds, angles 75 to 98°]", "Ti8": "6 O at 1.92 to 2.14 Å [TiO₆ octahedron, uneven bonds, angles 77 to 104°]", "O1": "3 Ti (1 at 1.94, 1 at 2.14 and 1 at 2.17 Å) and 1 Mg at 2.05 Å", "O2": "3 Ti (1 at 1.94, 1 at 2.09 and 1 at 2.12 Å) and 1 Mg at 1.97 Å", "O3, O4, O7, O8, O11, O14 and O15": "3 Ti at 1.84 to 2.06 Å", "O5": "3 Ti (1 at 1.91, 1 at 2.10 and 1 at 2.39 Å) and 1 Mg at 1.96 Å", "O6 and O16": "3 Ti at 1.87 to 2.16 Å", "O9": "3 Ti (1 at 1.91, 1 at 1.92 and 1 at 2.01 Å)", "O10": "3 Ti (1 at 1.95, 1 at 1.98 and 1 at 2.10 Å) and 1 Mg at 2.61 Å", "O12 and O13": "3 Ti at 1.95 to 2.11 Å and 1 Mg at 1.92 to 2.03 Å"}, "shortest_distances_of_other_pairs_Å": {"Ti–Ti": 2.76, "Mg–Ti": 2.77}, "lowest_mixture_of_other_formulas": [{"formula": "TiO2", "space_group": "I4_1/amd", "share_of_atoms": 0.36, "formation_energy_eV_per_atom": -3.301, "structure_is_from": "the Materials Project"}, {"formula": "MgTi11O20", "space_group": "Cm", "share_of_atoms": 0.32, "formation_energy_eV_per_atom": -3.236, "structure_is_from": "the Materials Project"}, {"formula": "Mg3Ti9O20", "space_group": "Cm", "share_of_atoms": 0.32, "formation_energy_eV_per_atom": -3.258, "structure_is_from": "the Materials Project"}], "energy_above_that_mixture_meV_per_atom": 56}, "notes_on_the_results": {"notes": ["Through its 6 O, Mg shares a face with 1 Ti, edges with 6 Ti, and corners with 3 Ti. Through its 6 O, each Ti shares a face with 0 to 1 Mg, edges with 0 to 2 Mg and 3 Ti, and corners with 0 to 2 Mg and 6 Ti (Ti–O–Ti 122 to 174°).", "The TiO₂ in the mixture lies 8 meV per atom below its usual form, which is in space group P4_2/mnm (COD 9001681).", "No other structure of this formula was found to lie lower.", "The magnetic order is undecided, since the lowest states are too close to rank with confidence.", "Occupations of the d shells' natural orbitals, out of 1 for each spin, with U = 1.4 eV on Ti: Ti1, majority 0.29, 0.27, 0.20, 0.18, 0.16 and minority 0.29, 0.27, 0.18, 0.16 × 2; Ti2, majority 0.30, 0.28, 0.18 × 2, 0.15 and minority 0.29, 0.28, 0.17, 0.16, 0.15; Ti3, majority 0.30, 0.29, 0.18, 0.17, 0.15 and minority 0.28 × 2, 0.17, 0.16, 0.14; Ti4, majority 0.67, 0.26, 0.24, 0.15, 0.14 and minority 0.25, 0.23, 0.13, 0.12, 0.10. Other sites are left out.", "The electrons with a U may settle in several states, and this is the lowest that a search found in this cell.", "The band gap is indirect, from the zone-boundary point k = (0, 0.5, 0.5) to the zone-boundary point k = (0.5, 0, 0.5). Both edges of the gap belong to the majority spin. The least direct gap within one spin lies at a point near k = (0.14, 0.47, 0.22). Here k is in the reciprocal axes of the conventional cell."]}, "run_times": {"relaxation_and_ground_state": ["The learned potential PET-MAD, first guess at the structure, which DFT may not use (25 atoms): 17 s on 4 vCPUs (AMD EPYC).", "r²SCAN+U single point, 36 runs: from 11 s (25 atoms, 24 k-points, spin-polarised, light settings) to 1.7 min (50 atoms, 80 k-points, spin-polarised) on 16 vCPUs (AMD EPYC), summing to 27 min.", "r²SCAN+U search for the lowest filling of the orbitals, 2 runs (25 atoms, 12 k-points, spin-polarised, light settings): 35 s to 3.3 min each on 4 vCPUs (AMD EPYC).", "r²SCAN+U relaxation, 3 runs (25 atoms): from 57 s (72 k-points, 11 steps) to 4.1 min (150 k-points, spin-polarised, 15 steps) on 16 vCPUs (AMD EPYC), summing to 7.2 min.", "r²SCAN+U single point, 8 runs (spin-polarised, light settings): from 59 s (25 atoms, 50 k-points) to 2.2 min (50 atoms, 30 k-points) on 16 vCPUs (AMD EPYC), summing to 14 min.", "r²SCAN+U single point with band energies, 2 runs (25 atoms, 147 k-points, spin-polarised): 53 s (bands at 29 k-points) and 1.9 min (bands at 247 k-points) on 16 vCPUs (AMD EPYC).", "Together these used 14 vCPU-hours."]}}